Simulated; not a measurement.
{"formula": "Y2SnGe2", "space_group": "P4/mbm", "property": "orbital make-up of the electronic states", "method": {"name": "r²SCAN, with Löwdin's projections of the states", "program": "our DFT code", "known_error": "In our tests on 61 crystals, our DFT code and VASP agreed within 0.05 eV on a centre and 1 point on a share nine times in ten, but another choice of orbitals often changes a share by 10 to 60% of itself, and typically moves a centre by 0.1 eV, or by 0.3 for an early metal's d and 0.7 for a metal's p."}, "notes": ["Our DFT code projects the states on free atoms' orbitals, made orthogonal by Löwdin's method, and our own script averages over energy, so counts and shares are approximate.", "A shell's centre is the mean energy of the middle 80% of its filled states, over all its element's atoms, and its marks are the means around their 10% and 90% points. Its count includes its share of the bonds, so a formally empty shell has one too.", "Energies are from the Fermi level, and states are counted down to −17 eV. A shell may have gaps between its marks, so its centre is a mean and needn't be a level. Weight in a distant band can pull a mark far out, and the centre too.", "Densities of states are of both spins, and are converged to about 5%, except beside narrow peaks and in dips. Those at the Fermi level are averaged over about 0.1 eV, so beside a steep edge they take in its tail.", "The rest of the states lies in shells that aren't named, such as most elements' outer s, or in no orbital, as between the atoms. Most metals' empty p shells aren't projected on, so their neighbours' counts and shares take in part of that weight.", "The d shell of Y is wide enough to take in part of the neighbours' states, so its weight in the filled states and at the Fermi level can be too high.", "These states are calculated without spin–orbit coupling, which would split Sn 5p."], "values": {"filled_shells": {"Y 4d": {"electrons_per_atom": 2.1, "centre_eV": -2.75, "lower_mark_eV": -8.2, "upper_mark_eV": -0.5}, "Sn 5s": {"electrons_per_atom": 1.5, "centre_eV": -7.08, "lower_mark_eV": -10.1, "upper_mark_eV": -1.2}, "Sn 5p": {"electrons_per_atom": 2.5, "centre_eV": -3.37, "lower_mark_eV": -7.7, "upper_mark_eV": -1.0}, "Ge 4s": {"electrons_per_atom": 1.4, "centre_eV": -8.96, "lower_mark_eV": -11.0, "upper_mark_eV": -4.0}, "Ge 4p": {"electrons_per_atom": 2.9, "centre_eV": -3.23, "lower_mark_eV": -7.1, "upper_mark_eV": -1.3}}, "states_at_the_fermi_level_per_eV_per_atom": 0.38, "mean_states_per_eV_per_atom_in_ranges_from_the_fermi_level": {"−1.5 to 0 eV": 0.37, "−0.3 to 0 eV": 0.3, "0 to 0.3 eV": 0.42, "0 to 1.5 eV": 0.69}, "shares_at_the_fermi_level_percent": {"Y 4d": 52, "Ge 4p": 18, "Sn 5p": 17, "Ge 4s": 5, "Sn 5s": 3, "the rest": 5}, "states_at_the_fermi_level_per_eV_per_atom_of_its_element": {"Y 4d": 0.49, "Sn 5s": 0.064, "Sn 5p": 0.32, "Ge 4s": 0.05, "Ge 4p": 0.17}}, "structure": {"cell": {"a": 7.439, "c": 4.201}, "sites": [["Y", "4g", 0.1797, 0.6797, 0], ["Sn", "2b", 0, 0, 0.5], ["Ge", "4h", 0.3801, 0.8801, 0.5]], "relaxed_in": "r²SCAN", "starting_structure": "a calculated one from the Alexandria database"}, "ground_state": {"method": "r²SCAN", "program": "our DFT code", "energy_above_hull_meV_per_atom": 27, "magnetic_order": "none"}, "notes_on_the_results": {"notes": ["Within 1.5 eV of the Fermi level the density of states, per eV and atom and averaged over about 0.1 eV, is highest (1.00) at +0.90 eV. Within 1.5 eV of the Fermi level it is lowest (0.28) at −0.20 eV."]}, "run_times": {"this_property": ["Our DFT code, r²SCAN single point with density of states (10 atoms, 225 k-points, 1,296-point k-mesh for the density of states): 20 s on 16 vCPUs (AMD EPYC)."]}}